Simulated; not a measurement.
{"material": "amorphous Si₈₅Mg₉Al₆ oxide", "family": "silicate glasses and oxynitrides", "design": {"base": "Si", "second": "Mg", "second_percent": 9, "third": "Al", "third_percent": 6, "fourth": null, "fourth_percent": 0, "nitrogen": 0}, "nominal_atomic_percent": {"Al": 2.08, "Mg": 3.12, "O": 65.28, "Si": 29.51}, "method": "One cell of this glass, which learned potentials quenched from the melt and DFT then relaxed. One cell's values scatter about the glass's. Springs kept the hot anions from pairing. So fast a quench leaves more disorder than a real glass has, and the composition may really crystallise or unmix. VASP then calculated the cells in r²SCAN+rVV10 at one k-point, without spin. A cell counts as relaxed if no force is over 0.15 eV/Å. A learned potential proposes how the ions follow a strain or a field, and directions in which it slides are pinned. That can leave one cell's modulus a fifth too high. The moduli are Voigt's averages, an upper bound. Neighbours are counted within 1.32 times the cation's usual distance to its three nearest anions, and their means are over the cations. The mean bond length averages each kind of bond's median. The formation energy is from the elements' crystals and molecules, whose runs had their own cutoff and k-meshes, with no correction. The electrons' responses are plain r²SCAN's. The spectrum is of independent electrons on a finer mesh, with the empty bands raised by HSE06's shift. Tauc's line is fitted where α is 30,000 to 200,000 per cm, and no gap is given where it ends well below the cells' lowest transitions. The index is at 633 nm, from ε∞ in a finite field, with that spectrum's dispersion.", "check_against_measurements": {"summary": "Against measurements on dense films and bulk glasses of oxides and oxynitrides, this method's mean error, and its root-mean-square error in a change, were: density 1% low and 5% (45 cases); Young's modulus 18% low and 21% (29 cases); index 1% high and 3% (34 cases); dielectric constant κ 3% low and 37% (76 cases); Tauc gap 13% low and 23% (31 cases, and 1 with no value). Over amorphous materials of all sorts, they were 1% high and 2% for 50 bond lengths, and 1% high and 13% for 53 coordination numbers. No formation energy or thermal conductivity was compared.", "properties": {"density": {"bar": "met", "least_change_taken_as_resolved": "12%"}, "Young's modulus": {"bar": "missed, with an error in a change of 21% (23% among films), against a bar of 11% and 64% for predicting no change", "least_change_taken_as_resolved": "26%"}, "refractive index": {"bar": "missed, with an error in a change of 4.1% among films, against a bar of 3.5% and 19% for predicting no change", "least_change_taken_as_resolved": "7%"}, "dielectric constant κ": {"bar": "missed, with an error in a change of 37% (45% among films), against a bar of 15% and 90% for predicting no change", "least_change_taken_as_resolved": "57%"}, "Tauc gap": {"bar": "missed, with an error in a change of 23%, against a bar of 9% and 39% for predicting no change", "least_change_taken_as_resolved": "26%"}, "mean bond length": {"bar": "missed, with an error in a change of 2.7% among films, against a bar of 2% and 22% for predicting no change", "least_change_taken_as_resolved": "4%"}, "mean coordination number": {"bar": "missed, with an error in a change of 13% (15% among films), against a bar of 10% and 69% for predicting no change", "least_change_taken_as_resolved": "17%"}}}, "atoms_in_the_cell": {"Al": 2, "Mg": 3, "O": 66, "Si": 30}, "density_g_per_cm3": 2.35, "youngs_modulus_gpa": 85.463, "mean_coordination": 4.057, "mean_bond_length_angstrom": 1.663, "formation_energy_ev_per_atom": -2.988, "static_dielectric_constant": 4.292, "refractive_index": 1.493, "tauc_gap_ev": 7.05, "bulk_modulus_gpa": 56.436, "shear_modulus_gpa": 34.251, "electronic_dielectric_constant": 2.205, "hse06_gap_between_levels_at_gamma_ev": 6.183, "failures": [], "structure_from_the_learned_potential": {"cubic_cell_side_angstrom": 11.287, "positions_angstrom": {"Al": [[3.49, 7.457, 6.84], [8.95, 9.652, 2.032]], "Mg": [[5.887, 7.784, 4.922], [10.378, 8.797, 5.115], [8.51, 5.937, 5.773]], "O": [[6.575, 6.117, 5.647], [5.28, 11.077, 7.16], [7.457, 5.039, 10.565], [5.959, 0.688, 0.836], [6.383, 8.976, 8.418], [10.471, 3.029, 9.601], [2.278, 7.904, 7.973], [2.474, 0.379, 3.98], [10.931, 8.111, 8.717], [9.531, 1.859, 5.622], [10.465, 5.866, 2.296], [5.081, 7.878, 3.31], [1.306, 5.108, 3.848], [8.762, 4.021, 6.226], [0.214, 3.173, 5.137], [0.821, 6.872, 0.625], [9.741, 11.113, 1.551], [4.785, 4.011, 6.052], [6.789, 2.219, 6.102], [2.709, 2.937, 4.029], [8.885, 9.422, 3.887], [7.265, 9.798, 1.718], [3.315, 0.629, 8.723], [2.644, 7.327, 5.32], [0.071, 6.298, 7.261], [4.768, 8.596, 6.371], [7.703, 4.601, 1.89], [3.909, 1.836, 2.05], [8.89, 6.285, 8.581], [4.528, 6.167, 7.364], [3.553, 3.287, 8.487], [2.539, 8.691, 3.025], [4.924, 1.29, 4.367], [7.371, 0.313, 4.427], [3.792, 7.83, 0.982], [0.511, 0.519, 5.889], [7.564, 7.699, 10.352], [5.852, 3.285, 0.688], [10.26, 0.88, 8.0], [6.882, 2.68, 3.44], [3.147, 5.599, 11.194], [9.685, 6.31, 11.097], [2.247, 4.15, 6.291], [9.384, 3.295, 3.534], [4.071, 1.986, 10.762], [5.573, 5.873, 0.885], [0.268, 7.443, 4.092], [4.99, 7.295, 10.032], [11.079, 1.916, 0.601], [2.812, 10.628, 6.408], [9.932, 8.321, 1.523], [0.861, 4.268, 0.087], [9.142, 0.93, 10.418], [8.196, 2.414, 8.365], [3.517, 1.786, 6.444], [1.603, 2.19, 9.94], [1.274, 6.011, 9.495], [9.327, 7.655, 6.382], [7.017, 9.441, 5.838], [10.109, 5.288, 4.8], [5.809, 9.676, 10.856], [6.695, 4.434, 7.633], [8.541, 2.172, 1.352], [1.021, 9.543, 4.917], [4.6, 10.078, 1.936], [9.44, 10.6, 5.996]], "Si": [[5.637, 5.255, 6.681], [5.943, 10.365, 1.045], [4.957, 1.946, 0.806], [1.769, 8.159, 4.313], [0.976, 7.12, 8.393], [3.759, 0.38, 7.203], [1.74, 10.991, 5.256], [3.539, 3.361, 6.858], [3.519, 1.602, 3.6], [10.523, 6.928, 1.052], [3.131, 2.054, 9.493], [1.635, 3.845, 4.816], [8.386, 6.314, 10.156], [4.052, 8.601, 2.374], [8.145, 3.174, 2.537], [9.626, 1.153, 0.698], [1.538, 5.701, 11.04], [9.504, 1.81, 9.11], [10.282, 0.699, 6.401], [4.375, 6.634, 0.111], [6.169, 8.416, 9.938], [5.85, 9.573, 7.037], [6.64, 4.69, 0.658], [9.894, 3.433, 5.067], [11.169, 5.866, 3.727], [8.131, 10.334, 5.005], [0.372, 2.878, 10.723], [10.015, 7.137, 7.751], [7.61, 3.203, 7.098], [6.473, 1.661, 4.61]]}}, "structure_relaxed_by_dft": {"cubic_cell_side_angstrom": 11.269, "positions_angstrom": {"Al": [[3.481, 7.448, 6.834], [8.935, 9.634, 2.035]], "Mg": [[5.879, 7.772, 4.908], [10.363, 8.778, 5.1], [8.491, 5.928, 5.771]], "O": [[6.562, 6.107, 5.639], [5.279, 11.066, 7.143], [7.46, 5.013, 10.541], [5.961, 0.686, 0.832], [6.384, 8.96, 8.397], [10.446, 3.029, 9.589], [2.288, 7.924, 7.976], [2.473, 0.362, 3.971], [10.906, 8.119, 8.706], [9.509, 1.854, 5.621], [10.432, 5.851, 2.287], [5.072, 7.847, 3.292], [1.298, 5.09, 3.824], [8.737, 4.015, 6.223], [0.211, 3.171, 5.147], [0.829, 6.867, 0.642], [9.71, 11.107, 1.576], [4.778, 4.004, 6.03], [6.767, 2.207, 6.103], [2.705, 2.92, 4.03], [8.875, 9.398, 3.876], [7.251, 9.765, 1.719], [3.306, 0.623, 8.711], [2.628, 7.304, 5.322], [0.092, 6.317, 7.235], [4.758, 8.581, 6.355], [7.689, 4.617, 1.897], [3.911, 1.836, 2.047], [8.889, 6.263, 8.552], [4.51, 6.154, 7.36], [3.552, 3.281, 8.472], [2.536, 8.669, 3.019], [4.917, 1.268, 4.363], [7.372, 0.316, 4.414], [3.781, 7.821, 0.963], [0.521, 0.522, 5.887], [7.559, 7.674, 10.328], [5.849, 3.285, 0.696], [10.246, 0.87, 7.997], [6.867, 2.69, 3.442], [3.143, 5.585, 11.169], [9.687, 6.296, 11.064], [2.246, 4.158, 6.278], [9.374, 3.289, 3.53], [4.075, 1.986, 10.742], [5.574, 5.876, 0.867], [0.262, 7.426, 4.073], [4.979, 7.285, 9.994], [11.051, 1.923, 0.612], [2.813, 10.598, 6.401], [9.914, 8.311, 1.509], [0.85, 4.27, 0.091], [9.123, 0.922, 10.412], [8.174, 2.399, 8.361], [3.504, 1.782, 6.426], [1.599, 2.191, 9.935], [1.256, 6.024, 9.486], [9.31, 7.648, 6.362], [7.011, 9.426, 5.825], [10.086, 5.28, 4.8], [5.806, 9.656, 10.835], [6.67, 4.425, 7.637], [8.513, 2.189, 1.342], [1.016, 9.516, 4.918], [4.592, 10.062, 1.934], [9.436, 10.578, 5.984]], "Si": [[5.622, 5.246, 6.675], [5.936, 10.346, 1.043], [4.957, 1.945, 0.804], [1.762, 8.136, 4.305], [0.979, 7.14, 8.385], [3.753, 0.38, 7.191], [1.738, 10.966, 5.251], [3.532, 3.358, 6.844], [3.514, 1.588, 3.593], [10.506, 6.916, 1.047], [3.126, 2.05, 9.481], [1.631, 3.835, 4.807], [8.384, 6.289, 10.126], [4.043, 8.582, 2.361], [8.13, 3.184, 2.537], [9.601, 1.159, 0.71], [1.535, 5.698, 11.025], [9.486, 1.801, 9.104], [10.272, 0.698, 6.396], [4.368, 6.625, 0.094], [6.168, 8.398, 9.913], [5.844, 9.557, 7.019], [6.636, 4.687, 0.655], [9.874, 3.429, 5.067], [11.142, 5.849, 3.716], [8.126, 10.318, 4.994], [0.366, 2.878, 10.712], [10.004, 7.139, 7.732], [7.587, 3.193, 7.098], [6.462, 1.657, 4.604]]}}, "run_times": ["melt and quench on the learned potential PET-MAD-S 1.6 (with VASP's single points, to correct its pressure), 6 runs (98 to 101 atoms): 2,802 to 8,162 s each on 4 vCPUs (AMD EPYC, Intel Xeon).", "r²SCAN+rVV10 relaxation in VASP, 6 runs (98 to 101 atoms): 213 to 721 s each on 16 vCPUs (AMD EPYC, Intel Xeon).", "r²SCAN response to a field in VASP, 4 runs (98 to 101 atoms): 830 to 1,551 s each on 16 vCPUs (AMD EPYC, Intel Xeon).", "r²SCAN response to a field in VASP (again, by damped steps, as the Born charges had missed their sum rule), 3 runs (98 to 101 atoms): 1,758 to 3,102 s each on 16 vCPUs (AMD EPYC).", "r²SCAN+rVV10 force constants in VASP, 4 runs (98 to 101 atoms): 438 to 857 s each on 16 vCPUs (AMD EPYC, Intel Xeon).", "r²SCAN+rVV10 elastic constants in VASP, 6 runs (98 to 101 atoms): 846 to 1,231 s each on 16 vCPUs (AMD EPYC).", "HSE06 levels in VASP, 4 runs (98 to 101 atoms): 142 to 183 s each on 16 vCPUs (AMD EPYC, Intel Xeon).", "r²SCAN optical spectrum in VASP, 4 runs (98 to 101 atoms): 444 to 1,250 s each on 16 vCPUs (AMD EPYC)."]}